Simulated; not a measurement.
{"fragment": "Ru(dmbd)(CO)3", "formula": "RuC9H10O3", "covered_by": "O*, 10 in the cell, or 5.9 a nm²", "abbreviations": {"dmbd": "2,3-dimethylbutadiene, C6H10"}, "face": "Ru(10-15)", "about": "Part of a network of reactions for the thermal atomic layer deposition of Ru on itself. The slab was cut from the crystal at rev-vdW-DF2's lattice (a = 2.711, c = 4.276 Å), and is 7.2 Å thick, with its lowest 50% of atoms held. It has narrow (0001) terraces, between steps of both close-packed sorts. In rev-vdW-DF2's tests of this slab with Cl, CO and an adatom, a finer k-mesh than the energies' moved an energy of adsorption by up to 0.01 eV (0.6%), a wider cell (where the site was the same) by 0.01 eV (0.6%), and more held layers by 0.13 eV (7.0%), where the percentages are of those energies' mean size.", "method": "Plane-wave PAW DFT in our DFT code. rev-vdW-DF2 made the structures and vibrations, from starts that learned potentials proposed, and r²SCAN+rVV10, optB88-vdW and RPBE are single points on those structures. optB88-vdW is close kin to rev-vdW-DF2, so their agreement shows little. RPBE has no dispersion, so it binds large fragments too weakly, to the slab and to each other. A star marks what is adsorbed. Energies are electronic, with no zero-point energy unless they say so. PET-MAD ran with D3 dispersion. The slab is Ru100, with its lowest 50 atoms held, in a cell of 1.69 nm² by 27.5 Å, with a dipole correction. Its k-mesh is 2×2 shifted for structures and 2×2 shifted for energies, which are extrapolated from a Gaussian smearing of 0.2 eV. Each energy had a search for lower electronic states. rev-vdW-DF2's also tested for a magnet, and the other methods have spin only where it found one. In a bond or a structure the slab's atoms are marked (s) and the layer's (l), and z is from the slab's highest atom under the layer alone. Atoms count as bonded within 1.22 times the sum of their covalent radii plus 0.1 Å, and hollows of different stacking aren't told apart. Wavenumbers are with the slab held still, so by the reduced mass the stretch of a bond to one of its atoms is too low, by up to about half where that atom is much the lighter. The layer is held still too, so the stretch of a heavy atom's bond to one of its light atoms can be several times too low. The layer's copies are spectators, and whatever the equation names is added to them. Every structure has that same count, which stay whole on the slab but are arranged anew, and its energy is taken against the layer alone, as its own search arranged it, which needn't be the lowest way. What is added can squeeze the spectators into the rest of a small cell, which can cost more than on a wide face at this coverage. Only a metal atom that is added, bare or in a complex, may bond to spectators, and not if one of its ligands is their like. Any other bond to one counts as another species, and so as another step. Whether such a layer would form, or last at a process's temperature, isn't tested here.", "the_layer_alone_in_rev-vdW-DF2": {"copies_by_their_bonds": {"O to 3 Ru": 8, "O to 2 Ru": 2}}, "known_errors": ["Against 9 binding energies of H, O and small molecules on Ru, Rh and Ir, derived from measurements, the mean absolute error was 0.33 eV (29% of the mean size) in rev-vdW-DF2, 0.49 (43%) in r²SCAN+rVV10, 0.33 (29%) in optB88-vdW and 0.29 (25%) in RPBE. In rev-vdW-DF2, all of them were too strong. RPBE's error is mostly that of NH₃ and two alkanes, which it binds too weakly or not at all. In rev-vdW-DF2, 7 differences between them of over 0.2 eV (0.61 on average) were 25% off, and 100% had the right sign. So rev-vdW-DF2 missed our pass mark (0.2 eV and 25%, with differences under 50% off and 85% right in sign). Trends between faces are barely tested. No measured case had a halogen, a precursor or a large ligand, or was on Mo or a compound.", "In all 26 whole reactions that were checked against tabulated enthalpies (of metal halides, carbonyls and RuO₄), all four methods put the way from the gaseous precursor to the film too far uphill, by a mean 1.6 to 1.9 eV a molecule (47% to 57% of the mean size). Their spread doesn't show this error, and how it's shared among the steps is unknown.", "That check is of clean faces. Among spectators only two values were checked, water's binding among O on Ru and CO's barrier to burning among O on Rh (with 0.44 of a layer, against the measured 0.5), and the mean absolute error was 0.18 eV (20% of the mean size) in rev-vdW-DF2, 0.33 (37%) in r²SCAN+rVV10, 0.18 (21%) in optB88-vdW and 0.27 (30%) in RPBE. These are too few for a pass.", "A lower arrangement may exist. A fragment that is no step's reactant has seldom had such a start.", "Of 161 random states and tops on covered faces, a search twice as long from another seed found one lower by over 0.1 eV for 29 (18%), by 1.12 eV at most, and only a higher one for 25. It found one for 1 of the 2 that had none.", "In 14 random cases with no spin in the narrower cells, VASP's r²SCAN+rVV10 gave the saddles' heights over their two ends within 0.008 eV of this program's on average (1.0% of their mean size), and 0.04 eV at worst."], "search": "The learned potential PET-MAD relaxed 56 starts, and then 32 changes to the lowest. The starts brought the free molecule down onto the layer or into a hole in it, or took its poses from the clean face, so a lower form may lie behind a barrier. One more had DFT's state on the clean face, held while the spectators settled. Some were set aside, as it broke up (1 start). Another learned potential relaxed the lowest again. DFT relaxed 7 of the proposed structures.", "reaction": "Ru(dmbd)(CO)3(g) → Ru(dmbd)(CO)3*", "its_energy_eV": {"covered": {"rev-vdW-DF2": -3.24, "r²SCAN+rVV10": -3.85, "optB88-vdW": -3.13, "RPBE": -0.24, "range": "3.61 eV, 138% of their mean size (0.72 eV without RPBE)", "signs": "agree"}, "clean": {"rev-vdW-DF2": -4.85, "r²SCAN+rVV10": -5.6, "optB88-vdW": -4.67, "RPBE": -1.89}}, "rise_from_the_clean_face_eV": {"rev-vdW-DF2": 1.61, "r²SCAN+rVV10": 1.75, "optB88-vdW": 1.54, "RPBE": 1.65, "range": "0.21 eV, 13% of their mean size (0.21 eV without RPBE)", "signs": "agree"}, "entrance": "PET-MAD pressed the molecule through the layer onto the slab and lifted it off in several ways, and DFT relaxed only the highest point of the lowest one or two, with the height of its centre held and springs that keep its bonds from stretching far, which can raise it. A point whose layer then moved by over 0.8 Å is passed over, so the easiest way in may be lower. It lay 2.5 Å from the slab, and at -0.66 eV against the free molecule in rev-vdW-DF2. So no clear barrier over the gas was seen, but the potential may hide one further in. The layer moved by up to 0.3 Å in that relaxation, so a point further in may lie higher.", "in_rev-vdW-DF2": {"bonded": "Ru to 4 Ru; C to 2 Ru (×2); O to 1 Ru; C to 1 Ru; O to 2 Ru", "bonded_on_the_clean_face": "Ru to 5 Ru; C to 2 Ru (×2); C to 1 Ru (×2); O to 1 Ru (×2)", "bonds_to_the_slab_Å": {"Ru1–Ru(s)": [2.8, 2.93, 2.95, 3.02], "C18–Ru(s)": [2.02, 2.43], "O19–Ru(s)": [2.19], "C20–Ru(s)": [1.97], "C22–Ru(s)": [2.0, 2.0], "O23–Ru(s)": [2.25, 2.27]}, "own_bonds_Å": {"Ru1–C2": 2.23, "Ru1–C5": 2.3, "C2–C5": 1.43, "C5–C6": 1.5, "Ru1–C10": 2.25, "C5–C10": 1.43, "Ru1–C11": 2.2, "C10–C11": 1.43, "C10–C14": 1.5, "Ru1–C18": 2.04, "C18–O19": 1.23, "Ru1–C20": 2.21, "C20–O21": 1.18, "Ru1–C22": 2.19, "C22–O23": 1.31}, "bader_charge_e": -0.96, "bader_charges_e": {"Ru1": 0.62, "C2": -0.14, "C5": -0.04, "C6": 0.04, "C10": -0.06, "C11": -0.13, "C14": 0.03, "C18": 0.51, "O19": -1.08, "C20": 0.76, "O21": -1.09, "C22": 0.24, "O23": -1.06}, "work_function_eV": {"the_layer_alone": 5.87, "with_it": 5.03}, "wavenumbers_cm-1": "49 54 88 101 111 142 172 187 196 212 215 225 237 249 287 319 321 336 341 343 358 381 400 425 439 446 467 490 499 509 537 565 578 721 788 805 906 957 964 984 985 992 1005 1014 1150 1176 1269 1331 1365 1367 1399 1420 1426 1447 1457 1460 1469 1484 1777 2936 2941 3007 3019 3027 3028 3043 3066 3108 3109", "to_the_nearest_spectators_Å": ["H12–O(l) 2.61", "C20–O(l) 2.77", "O19–O(l) 3.02"], "structure_Å": "Ru1 0.00 0.00 1.15; C2 1.53 -0.09 2.78; H3 1.90 -1.12 2.74; H4 2.31 0.67 2.84; C5 0.28 0.20 3.42; C6 0.16 1.36 4.36; H7 -0.81 1.86 4.32; H8 0.29 0.95 5.38; H9 0.95 2.10 4.20; C10 -0.82 -0.67 3.14; C11 -0.54 -1.80 2.31; H12 -1.39 -2.40 2.00; H13 0.38 -2.38 2.44; C14 -2.19 -0.43 3.69; H15 -2.95 -0.99 3.13; H16 -2.22 -0.79 4.73; H17 -2.48 0.63 3.70; C18 -1.94 0.49 0.76; O19 -2.74 1.31 1.21; C20 -0.05 2.20 1.39; O21 -0.67 2.89 2.13; C22 1.32 -1.47 0.21; O23 1.75 -2.65 0.58; Ru(s) 0.53 -0.98 -1.56; Ru(s) -2.09 -0.86 -0.74; Ru(s) 2.48 0.12 -0.14; Ru(s) 1.23 2.47 -0.08; Ru(s) -3.43 1.51 -0.86; Ru(s) 1.79 -3.41 -1.56; Ru(s) 3.84 -2.36 -0.19; O(l) -2.96 -4.33 1.19; O(l) 1.65 4.27 0.73; O(l) -5.54 0.21 1.20"}, "notes": ["Ru(dmbd)(CO)3* is bound differently on the clean face (Ru to 5 Ru; C to 2 Ru (×2); C to 1 Ru (×2); O to 1 Ru (×2)), so the two faces' values are of unlike states."], "doubts": ["Some of these results are doubtful; see the notes after them."], "notes_on_the_results": {"doubts": ["On PET-MAD 18 of 112 starts of Ru(dmbd)(CO)3* on the clean face broke up, so it may split as it lands. Its state is only the lowest that stayed whole."]}, "run_times": ["a search for a fragment's layers with the learned potential PET-MAD (140 atoms): 4,876 s on 16 vCPUs (AMD EPYC).", "anneals by molecular dynamics, and relaxations with a learned potential, and not DFT (110 atoms): 48 s on one shared H100.", "relaxations with a learned potential, and not DFT, 2 runs (110 to 133 atoms): 1 to 2 s each on one shared H100.", "rev-vdW-DF2 relaxation of a slab in our DFT code, 12 runs (110 to 133 atoms): 116 to 2,339 s each on 16 vCPUs (AMD EPYC, Intel Xeon).", "rev-vdW-DF2 single point on a slab in our DFT code, with a search for lower electronic states, 7 runs (110 to 133 atoms): 52 to 1,709 s each on 16 vCPUs (AMD EPYC, Intel Xeon).", "a search for a fragment's poses with the learned potential PET-MAD (123 atoms): 3,363 s on 16 vCPUs (Intel Xeon).", "a search for a fragment's poses among spectators with the learned potential PET-MAD (133 atoms): 1,035 s on 16 vCPUs (AMD EPYC).", "a search for spectators' places around a held fragment with the learned potential PET-MAD (133 atoms): 176 s on 16 vCPUs (Intel Xeon).", "r²SCAN+rVV10 single point on a slab in our DFT code, with a search for lower electronic states, 4 runs (110 to 133 atoms): 303 to 968 s each on 16 vCPUs (AMD EPYC, Intel Xeon).", "optB88-vdW single point on a slab in our DFT code, with a search for lower electronic states, 4 runs (110 to 133 atoms): 102 to 407 s each on 16 vCPUs (AMD EPYC, Intel Xeon).", "RPBE single point on a slab in our DFT code, with a search for lower electronic states, 4 runs (110 to 133 atoms): 84 to 164 s each on 16 vCPUs (AMD EPYC, Intel Xeon).", "rev-vdW-DF2 force constants of an adsorbate by finite differences in our DFT code, 4 runs (133 atoms): 2,045 to 6,595 s each on 16 vCPUs (AMD EPYC, Intel Xeon).", "rev-vdW-DF2 relaxation with a molecule's height held in our DFT code, with the learned potential PET-MAD choosing the steps, 2 runs (133 atoms): 777 to 1,056 s each on 16 vCPUs (AMD EPYC, Intel Xeon)."]}